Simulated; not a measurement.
{"formula": "ZrMo2O8", "space_group": "C2/m", "property": "point defect", "of": {"defect": "Mo on Zr's site"}, "method": {"name": "HSE06 supercell at one k-point, with the atoms relaxed from where r²SCAN+rVV10 left them after a search in PBEsol, and corrected for its size, with r²SCAN+rVV10's changes of energy in a larger supercell of 132 atoms", "program": "VASP 6.6.1, with our DFT code for the band gap and the permittivities, and pydefect 0.10.1 for the correction", "known_error": "This sort of defect wasn't checked systematically, but donors' levels deeper than 0.1 eV were 0.3 eV from measured ones on average, and anion vacancies' 0.5 eV; those tests had no larger supercell and no relaxation in the hybrid."}, "notes": ["Charges from +2 to −4 were calculated, in a supercell of 66 atoms whose images lie 9.7 Å apart. There, at one mean-value k-point, away from Γ, VASP relaxed 30 defect structures with PBEsol, and then, with r²SCAN+rVV10, the best at each charge that the defect held. A relaxation stops, often at its first step in the second functional, once it is predicted to gain under 4 meV more in the first or 8 meV in the second, and that gain is counted. One that runs out of steps may have up to 50 meV left. The size correction (after Kumagai and Oba) uses a static permittivity of 10 to 24 by axis.", "Where Mo has a partly filled d or f shell, its levels are less sure, since its starting structures and spins are r²SCAN's, and a hybrid too can misplace such a shell.", "Each charge's spin was chosen in PBEsol, at a k-point that splits degenerate levels, so a higher one may be the true one. Only the nearest neighbours are listed, so longer bonds may be left out.", "In such a compound of Mo, HSE06's gap may be too wide as well as too narrow, and the levels' depths err with it.", "The remaining notes are on the crystal's structure and ground state.", "In a wide-gap oxide of Ti, V, Nb, Ta, Mo or W, the gap in r²SCAN+rVV10 is typically 0 to 15% below the measured edge of absorption, by our tests."], "caution": "The crystal's structure or ground state is in some doubt; see the notes after the results.", "structure": {"cell": {"a": 9.713, "b": 6.024, "c": 5.383, "beta": 94.35}, "sites": [["Zr", "2a", 0, 0, 0], ["Mo", "4i", 0.3452, 0, 0.3172], ["O", "4i", 0.1612, 0, 0.284], ["O", "4i", 0.3882, 0, 0.6325], ["O", "8j", 0.107, 0.2446, 0.8243]], "relaxed_in": "r²SCAN+rVV10", "starting_structure": "a calculated one from the Materials Project"}, "values": {"host_band_gap_eV": 4.43, "stable_charges": [2, 1, 0, -1], "transition_levels": [{"charges": "+2/+1", "above_valence_band_eV": 2.43, "below_conduction_band_eV": 2.0}, {"charges": "+1/0", "above_valence_band_eV": 2.92, "below_conduction_band_eV": 1.51}, {"charges": "0/-1", "above_valence_band_eV": 3.35, "below_conduction_band_eV": 1.08}], "capture_of_a_carrier": {"charge_before": 1, "captures": "hole", "zero_phonon_line_eV": 2.43, "relaxation_energy_eV": 0.8, "mean_phonon_energy_meV": 106, "huang_rhys_factor": 7.6, "classical_barrier_to_nonradiative_capture_eV": 0.83, "emission_peak_if_radiative_eV": 1.63, "emission_width_at_300_K_eV": 0.7}}, "ground_state": {"method": "r²SCAN+rVV10", "program": "our DFT code", "energy_above_hull_meV_per_atom": 26, "magnetic_order": "none"}, "notes_on_the_results": {"notes": ["VASP then relaxed the perfect cell and five of the defect's structures in HSE06, on the same lattice but without dispersion forces. The perfect cell's atoms moved by up to 0.05 Å, which gained 0.38 eV, and the defect's structures were given the same moves beforehand. The valence-band top is the perfect cell's highest level, moved by r²SCAN's step from its k-point to the true top. The gap of 4.43 eV is HSE06's by our DFT code on r²SCAN's structure, plus the 0.14 eV by which relaxing widened it at the cell's k-point.", "With r²SCAN+rVV10, VASP also relaxed the states that are stable or nearly so in a larger supercell, of 132 atoms whose images lie 12.3 Å apart, and corrected them likewise. That changed their energies by +0.03 eV at +2, +0.02 eV at +1, −0.02 eV at 0 and −0.05 eV at −1. HSE06 wasn't run in that cell, and its energies at those charges are given the same changes.", "As the Fermi level rises through the gap, the defect's charge goes from +2 to +1, then 0, then −1. (+2/+1) lies 2.43 eV above the valence-band top and 2.00 eV below the conduction-band bottom. (+1/0) lies 2.92 eV above the valence-band top and 1.51 eV below the conduction-band bottom. (0/−1) lies 3.35 eV above the valence-band top and 1.08 eV below the conduction-band bottom.", "Counting from the valence-band top, the study from r²SCAN+rVV10's energies, in HSE06's gap of 4.29 eV on r²SCAN's structure, has (+2/+1) at 2.55 eV; (+1/0) at 2.91 eV; (0/−1) at 3.31 eV.", "At a charge of +2, it has 6 O at 1.87 to 1.91 Å, where Zr had 6 O at 2.07 Å. At a charge of +1, with one unpaired electron and 76% of the atoms' spin on one Mo, it has 6 O at 1.86 to 1.98 Å, where Zr had 6 O at 2.07 Å. At a charge of 0, with two unpaired electrons and 79% of the atoms' spin on one Mo, it has 6 O at 1.96 to 2.02 Å, where Zr had 6 O at 2.07 Å. At a charge of −1, with three unpaired electrons and 77% of the atoms' spin on one Mo, it has 6 O at 2.05 Å, where Zr had 6 O at 2.07 Å.", "The defect's own relaxation in HSE06 gained 0.02 eV at +2, 0.04 eV at +1, 0.03 eV at 0, 0.06 eV at −1 and 0.10 eV at −2.", "At a charge of +1 the defect can capture a hole from the valence-band top, which frees 2.43 eV. The atoms then move, by 1.4 amu^½ Å in mass-weighted distance, and give 0.80 eV to phonons, so the emission peaks at 1.63 eV. Of that relaxation, 0.34 eV is the correction for the cell's size, mostly for the ions' polarisation beyond it. The motion and its forces are only those within the cell. By the forces that set off that motion, the phonons' mean energy is 106 meV, and so the Huang–Rhys factor is 7.6. That makes the band 0.69 eV wide at half its height in the cold, and 0.70 eV at 300 K. The two states' parabolas cross 0.83 eV up, which is the classical barrier to capture without light. Any error in HSE06's gap passes into these energies. Stiff modes rule the phonons' mean energy, so the Huang–Rhys factor is a lower bound. In our one test, HSE06 put the emission of C in GaN 0.6 eV too low.", "The remaining notes are on the crystal's structure and ground state.", "The crystal's relaxation moved far from the starting structure.", "The crystal lies 26 meV per atom above another structure of this formula, a measured one (COD 1540280) in space group C2/c."]}, "run_times": {"this_property": ["Our DFT code, r²SCAN single point, 2 runs (11 atoms): 8 s (72 k-points) and 14 s (240 k-points) on 4 vCPUs (AMD EPYC).", "Our DFT code, r²SCAN single point with band energies (11 atoms, 72 k-points, bands at 123 k-points): 7 s on 16 vCPUs (AMD EPYC).", "Our DFT code, r²SCAN single point with band energies, 2 runs (11 atoms): 8 s (135 k-points, bands at 4 k-points) and 9 s (72 k-points, bands at 19 k-points) on 4 vCPUs (AMD EPYC).", "Our DFT code, HSE06 single point with band energies (11 atoms, 36 k-points, bands at 5 k-points): 49 s on 16 vCPUs (AMD EPYC).", "Our DFT code, r²SCAN DFPT Γ-point phonons, permittivity and Born charges with their ground state (11 atoms, 72 k-points, further k-points of its own for the field's response): 19 s on 16 vCPUs (AMD EPYC).", "pydefect, finite-size charge corrections, 37 runs: 2 to 3 s each on 4 vCPUs, summing to 89 s.", "Its runs, timed or not, include those on the perfect crystal, and the semilocal search for the defect's structures."]}}